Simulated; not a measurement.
{"formula": "Ca2P2Se6", "space_group": "R-3", "property": "refractive index and optical absorption", "method": {"name": "r²SCAN+rVV10 by independent particles, moved to HSE06's gap, without excitons, local fields, phonons or spin–orbit coupling", "program": "dft", "known_error": "In our tests on 54 crystals with direct gaps over 1.2 eV, it missed the refractive index measured below the gap by 3% on average, while Abbe numbers were about a quarter too high, and absorption near the edge was often only half the measured."}, "notes": ["Local fields would lower the index and the absorption most for light polarised perpendicular to its layers. In our tests on four layered semiconductors, that index less the one within the layers was 0.2 to 0.6 too high, so a large birefringence may be half the real one, and a small one many times too small or of the wrong sign.", "The onsets share the error of HSE06's gap. In our tests on 150 semiconductors to which it gave 1 to 4 eV, HSE06 missed the measured gap by 0.3 eV on average, and was up to about 1 eV too narrow in ionic ones.", "Coordinates of k are in the reciprocal axes of the conventional cell.", "The remaining notes are on the crystal's structure and ground state.", "The gap in r²SCAN+rVV10 is typically 20 to 30% too narrow, by our tests."], "values": {"refractive_index_at_long_wavelengths": 2.42, "electronic_permittivity": 5.83, "refractive_index_at_589_nm": 2.56, "refractive_index_at_589_nm_by_polarisation": {"across c": 2.66, "along c": 2.37}, "birefringence_at_long_wavelengths": 0.25, "birefringence_at_589_nm": 0.291, "abbe_number": 12, "onset_of_direct_absorption_at_1_per_μm_eV": 3.39, "onset_above_band_gap_eV": 0.13, "onset_of_direct_absorption_at_10_per_μm_eV": 3.82, "direct_absorption_at_589_nm_per_μm": 0, "efficiency_of_an_ideal_solar_cell_0.5_μm_thick_by_direct_absorption_percent": 1.9}, "structure": {"cell": {"a": 6.786, "c": 20.154}, "sites": [["Ca", "6c", 0, 0, 0.1834], ["P", "6c", 0, 0, 0.4445], ["Se", "18f", 0.0032, 0.3834, 0.2541]], "relaxed_in": "r²SCAN+rVV10", "starting_structure": "a guess, made by putting other elements into another crystal's structure, and relaxing or resizing it with learned potentials"}, "ground_state": {"method": "r²SCAN+rVV10", "program": "dft", "energy_above_hull_meV_per_atom": 47, "magnetic_order": "none"}, "notes_on_the_results": {"notes": ["Every transition is moved up by 0.62 eV, which makes the least direct gap 3.28 eV, as in HSE06. The band gap in HSE06 is 3.25 eV, and without phonons nothing is absorbed between the two.", "The transition across r²SCAN+rVV10's least direct gap, at a point near k = (0.32, 0.33, 0.52), is weak: its Kane energy 2|p|²/m is 0.08 eV, as a mean over polarisations (0.10 across c and 0.04 along c). The first transition at that point whose mean Kane energy is 1 eV or more lies 0.92 eV higher.", "The polarisations' onsets lie close together: their spread, from where one reaches 1 per μm to where all do, is 0.06 eV.", "Up to 10 eV, the mean ε₂, smoothed by 0.1 eV, has peaks of 10 at 4.8 eV, 8.5 at 5.8 eV and 7.6 at 7.4 eV.", "The remaining notes are on the crystal's structure and ground state.", "The crystal lies 47 meV per atom above another structure of this formula, a measured one (COD 1536182) in space group P2_1/c."]}, "run_times": {"this_property": ["HSE06 single point with band energies (10 atoms, 50 k-points, bands at 4 k-points): 16 s on 16 vCPUs (AMD EPYC).", "r²SCAN+rVV10 single point with independent-particle optics (10 atoms, 4×4×4 k-mesh, 122 bands, k·p interpolation between the k-points): 47 s on 4 vCPUs (AMD EPYC).", "r²SCAN+rVV10 single point with independent-particle optics (10 atoms, 4×4×4 k-mesh, 1 k-point for the optics, 32 empty bands): 30 s on 4 vCPUs (AMD EPYC).", "Together these used 9.4 vCPU-minutes."]}}